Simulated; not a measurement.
{"formula": "SrAl2S4", "space_group": "Cccm", "property": "phonon spectrum", "method": {"name": "harmonic phonons by finite displacements in r²SCAN", "program": "The DFT code for the forces and phonopy 4.13 for the interpolation, with our own scripts for the force constants and sums", "known_error": "In our tests of r²SCAN on insulators without moments, the highest optical frequency at Γ, without any longitudinal shift, was typically 1.3% from the measured one (91 crystals) and the entropy at 298 K 1.2% (62), with nine in ten within about 6 and 4%, but one soft polar mode was 30% too low."}, "notes": ["The force constants are from frozen waves at 6 distinct wavevectors, on a superlattice that is at least 11 Å across.", "The LO–TO splitting is from Born charges and ε∞ found by perturbation theory with r²SCAN.", "The sums over the modes are given whether or not the crystal survives to each temperature, and leave out anharmonicity and thermal expansion.", "An instability between the calculated wavevectors could be missed, as could a weak one to a uniform strain.", "The Debye temperature is that of a Debye spectrum with the same mean frequency, and can lie far from the usual one, which rests on the sound waves.", "The dispersion's lines are in the reciprocal axes of the conventional cell, and run from Γ up to the wave that doubles the primitive cell. A point with * is interpolated, which is least sure for the lowest branches, and can make a real mode imaginary. At ζ = 0 the longitudinal modes have their shift for that direction.", "Wavevectors q are in the reciprocal axes of the conventional cell. After ≡ comes the shortest equivalent one.", "The remaining notes are on the crystal's structure and ground state.", "A real form can lie above another if it is made at high pressure or temperature. DFT can also misrank two forms, as r²SCAN puts rutile above anatase, and hcp Co above bcc.", "The gap in r²SCAN is typically 20 to 30% too narrow, by our tests."], "caution": "The crystal's structure or ground state is in some doubt; see the notes after the results.", "structure": {"cell": {"a": 5.936, "b": 10.555, "c": 10.584}, "sites": [["Sr", "4a", 0, 0, 0.25], ["Al", "8l", 0.001, 0.2606, 0], ["S", "8k", 0.25, 0.25, 0.1614], ["S", "8l", 0.2337, 0.911, 0]], "relaxed_in": "r²SCAN", "starting_structure": "a calculated one from the Materials Project"}, "values": {"has_imaginary_modes": false, "highest_frequency_cm-1": 527, "optical_frequencies_at_gamma_cm-1": [60, 77, 81, 87, 89, 113, 121, 128, 132, 136, 137, 159, 171, 182, 183, 186, 198, 208, 211, 212, 216, 291, 292, 312, 321, 361, 362, 366, 375, 380, 382, 397, 400, 451, 459, 460, 498, 517, 523], "frequencies_at_zone_boundary_cm-1": {"q = (0, 0, 1/2)": [41, 41, 43, 43, 72, 72, 85, 85, 108, 108, 138, 138, 145, 145, 163, 163, 184, 184, 191, 191, 212, 212, 220, 220, 292, 292, 316, 316, 361, 361, 371, 371, 381, 381, 399, 399, 460, 460, 497, 497, 520, 520], "q = (1/2, 1/2, 0)": [59, 67, 68, 82, 100, 105, 111, 114, 116, 120, 140, 140, 140, 142, 153, 160, 171, 178, 187, 190, 198, 209, 228, 231, 233, 233, 350, 353, 355, 358, 370, 375, 375, 381, 439, 455, 469, 470, 482, 490, 500, 524], "q = (1/2, 1/2, 1/2)": [63, 71, 80, 82, 89, 90, 115, 115, 118, 124, 139, 140, 141, 142, 159, 166, 167, 175, 191, 191, 194, 208, 229, 231, 233, 235, 350, 353, 354, 356, 370, 376, 376, 381, 439, 455, 466, 467, 488, 496, 499, 517], "q = (1, 0, 0) ≡ (0, 1, 0)": [72, 78, 81, 81, 81, 83, 85, 102, 113, 120, 128, 130, 136, 136, 160, 163, 167, 178, 192, 201, 201, 205, 212, 214, 291, 292, 322, 332, 362, 362, 367, 372, 372, 376, 408, 411, 453, 493, 496, 501, 523, 526], "q = (1, 0, 1/2) ≡ (0, 1, 1/2)": [75, 75, 79, 79, 89, 89, 92, 92, 122, 122, 125, 125, 130, 130, 161, 161, 172, 172, 196, 196, 209, 209, 210, 210, 292, 292, 327, 327, 362, 362, 371, 371, 372, 372, 409, 409, 476, 476, 498, 498, 524, 524]}, "dispersion_cm-1": {"(ζ, 0, 0)": {"ζ = 0": [0, 0, 0, 60, 77, 81, 87, 99, 113, 121, 128, 132, 136, 137, 159, 171, 182, 183, 186, 198, 208, 212, 212, 216, 291, 292, 312, 321, 361, 362, 366, 375, 380, 382, 400, 435, 451, 460, 498, 517, 518, 523], "ζ = 1/2*": [65, 68, 76, 78, 83, 107, 111, 115, 124, 124, 132, 133, 142, 145, 152, 162, 172, 177, 183, 192, 202, 206, 228, 230, 232, 234, 351, 351, 355, 359, 374, 374, 375, 376, 445, 448, 469, 471, 483, 486, 505, 525], "ζ = 1": [72, 78, 81, 81, 81, 83, 85, 102, 113, 120, 128, 130, 136, 136, 160, 163, 167, 178, 192, 201, 201, 205, 212, 214, 291, 292, 322, 332, 362, 362, 367, 372, 372, 376, 408, 411, 453, 493, 496, 501, 523, 526]}, "(0, ζ, 0)": {"ζ = 0": [0, 0, 0, 60, 77, 81, 87, 89, 113, 128, 132, 136, 137, 144, 159, 171, 182, 183, 186, 198, 208, 211, 216, 223, 291, 292, 312, 321, 361, 362, 366, 375, 380, 382, 397, 408, 451, 459, 498, 499, 517, 523], "ζ = 1/2*": [42, 48, 66, 71, 77, 87, 91, 97, 113, 121, 128, 130, 131, 140, 164, 171, 175, 177, 187, 197, 207, 212, 214, 216, 291, 291, 317, 326, 361, 362, 367, 375, 376, 377, 403, 410, 452, 479, 495, 500, 520, 524], "ζ = 1": [72, 78, 81, 81, 81, 83, 85, 102, 113, 120, 128, 130, 136, 136, 160, 163, 167, 178, 192, 201, 201, 205, 212, 214, 291, 292, 322, 332, 362, 362, 367, 372, 372, 376, 408, 411, 453, 493, 496, 501, 523, 526]}, "(0, 0, ζ)": {"ζ = 0": [0, 0, 0, 60, 77, 81, 87, 89, 113, 121, 132, 136, 137, 147, 159, 171, 182, 183, 186, 198, 208, 211, 212, 230, 291, 292, 312, 321, 361, 362, 366, 375, 380, 382, 397, 400, 459, 460, 497, 498, 517, 523], "ζ = 1/4*": [20, 23, 38, 56, 61, 85, 87, 95, 100, 117, 136, 137, 141, 147, 159, 169, 183, 185, 186, 196, 211, 212, 212, 227, 292, 292, 313, 320, 361, 361, 368, 374, 380, 382, 398, 400, 459, 460, 497, 498, 518, 522], "ζ = 1/2": [41, 41, 43, 43, 72, 72, 85, 85, 108, 108, 138, 138, 145, 145, 163, 163, 184, 184, 191, 191, 212, 212, 220, 220, 292, 292, 316, 316, 361, 361, 371, 371, 381, 381, 399, 399, 460, 460, 497, 497, 520, 520]}}, "density_of_states": {"bin_width_cm-1": 40, "percent_of_modes": [1, 9, 12, 15, 11, 11, 2, 1, 6, 12, 3, 6, 8, 2]}, "mean_frequency_cm-1": 252, "mean_frequency_by_element_cm-1": {"Sr": 99, "Al": 335, "S": 248}, "debye_temperature_of_the_mean_frequency_K": 482, "widest_gap_cm-1": 20, "branch_groups": [{"branches": 26, "range_cm-1": [0, 292], "kinetic_energy_percent": {"S": 60, "Sr": 23, "Al": 17}}, {"branches": 8, "range_cm-1": [312, 382], "kinetic_energy_percent": {"S": 71, "Al": 29}}, {"branches": 8, "range_cm-1": [397, 527], "kinetic_energy_percent": {"Al": 64, "S": 35}}], "zero_point_energy_meV_per_atom": 46.8, "vibrational_free_energy_meV_per_atom": {"50 K": 46, "100 K": 44, "200 K": 30, "298 K": 6, "600 K": -105, "1000 K": -311}, "vibrational_entropy_J_per_K_mol_atoms": {"50 K": 2.5, "100 K": 8.2, "200 K": 18.7, "298 K": 26.8, "600 K": 42.8, "1000 K": 55.3}, "isochoric_heat_capacity_J_per_K_mol_atoms": {"50 K": 5.2, "100 K": 11.6, "200 K": 18.6, "298 K": 21.5, "600 K": 24.0, "1000 K": 24.6}, "isochoric_specific_heat_at_298_K_J_per_g_K": 0.559, "mean_on_site_force_constant_N_per_m": {"Sr": 59, "Al": 215, "S": 145}, "rms_displacement_along_one_axis_at_298_K_Å": {"Sr": 0.113, "Al": 0.097, "S": 0.102}, "rms_displacement_along_one_axis_at_0_K_Å": {"Sr": 0.047, "Al": 0.052, "S": 0.054}, "rms_displacement_by_axis_at_298_K_Å": {"Sr": {"a": 0.128, "b": 0.106, "c": 0.104}, "Al": {"a": 0.079, "b": 0.104, "c": 0.106}, "S": {"a": 0.092, "b": 0.107, "c": 0.106}}}, "ground_state": {"method": "r²SCAN", "program": "dft", "energy_above_hull_meV_per_atom": 9, "magnetic_order": "none"}, "notes_on_the_results": {"notes": ["The optical frequencies at Γ are without the shift of the longitudinal modes, which takes none above the highest.", "The zone's boundary is listed only where a wave doubles the cell. The softest mode there has 48% of its kinetic energy on S, 33% on Sr and 19% on Al, and moves the atoms mostly along b.", "The remaining notes are on the crystal's structure and ground state.", "The crystal lies 9 meV per atom above another structure of this formula, one from the Materials Project in space group Fddd."]}, "run_times": {"this_property": ["r²SCAN single point, 15 runs (14 atoms, 32 k-points): 13 to 18 s each on 4 vCPUs (AMD EPYC), summing to 4.2 min.", "r²SCAN single point, 43 runs (28 atoms, 16 k-points): 9 to 17 s each on 16 vCPUs (AMD EPYC), summing to 9.3 min.", "r²SCAN DFPT permittivity and Born charges with their ground state (14 atoms, 32 k-points, further k-points of its own for the field's response): 25 s on 4 vCPUs (Intel Xeon 6975P-C).", "phonopy, phonon spectrum and thermal properties from given force constants (14 atoms): 4 s on 4 vCPUs (AMD EPYC).", "phonopy, phonon density of states from given force constants (14 atoms): 3 s on 4 vCPUs (AMD EPYC).", "phonopy, phonon dispersion from given force constants (14 atoms): 2 s on 4 vCPUs (AMD EPYC).", "Together these used 2.8 vCPU-hours."]}}